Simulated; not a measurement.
{"formula": "AgZnRhF6", "space_group": "P-31c", "property": "refractive index and optical absorption", "method": {"name": "r²SCAN by independent particles, moved to HSE06's gap, without excitons, local fields, phonons or spin–orbit coupling", "program": "dft", "known_error": "In our tests on 54 crystals with direct gaps over 1.2 eV, it missed the refractive index measured below the gap by 3% on average, while Abbe numbers were about a quarter too high, and absorption near the edge was often only half the measured."}, "notes": ["If this gap lies between the filled and the empty d levels of Rh, excitations within that shell can absorb light far below it.", "The onsets share the error of HSE06's gap. In our tests on 13 compounds of Ru, Rh or Os without moments, to which it gave under 2.3 eV, HSE06's gap was always wider than the measured one, by 0.35 eV on average.", "Coordinates of k are in the reciprocal axes of the conventional cell.", "The remaining notes are on the crystal's structure and ground state.", "r²SCAN puts Cu's and Ag's filled d levels too high, so such a compound's gap is typically 1 to 2 eV too narrow, and can close."], "structure": {"cell": {"a": 5.325, "c": 10.291}, "sites": [["Ag", "2b", 0, 0, 0], ["Zn", "2c", "1/3", "2/3", 0.25], ["Rh", "2d", "2/3", "1/3", 0.25], ["F", "12i", 0.0075, 0.363, 0.6463]], "relaxed_in": "r²SCAN", "starting_structure": "a calculated one from the Alexandria database"}, "values": {"refractive_index_at_long_wavelengths": 1.68, "electronic_permittivity": 2.81, "refractive_index_at_589_nm": 1.71, "refractive_index_at_589_nm_by_polarisation": {"across c": 1.72, "along c": 1.7}, "birefringence_at_long_wavelengths": 0.024, "birefringence_at_589_nm": 0.021, "abbe_number": 23, "onset_of_direct_absorption_at_1_per_μm_eV": 4.03, "onset_above_band_gap_eV": 0.12, "onset_of_direct_absorption_at_10_per_μm_eV": 4.06, "direct_absorption_at_589_nm_per_μm": 0, "efficiency_of_an_ideal_solar_cell_0.5_μm_thick_by_direct_absorption_percent": 0.0}, "ground_state": {"method": "r²SCAN", "program": "dft", "energy_above_hull_meV_per_atom": 19, "magnetic_order": "none"}, "notes_on_the_results": {"notes": ["Every transition is moved up by 1.69 eV, which makes the least direct gap 4.03 eV, as in HSE06. The band gap in HSE06 is 3.91 eV, and without phonons nothing is absorbed between the two.", "The transition across r²SCAN's least direct gap, at a point near k = (0.22, 0.19, 0.44), is weak: its Kane energy 2|p|²/m is 0.03 eV, as a mean over polarisations (0.00 across c and 0.10 along c). No transition at that point up to 3.0 eV higher has a mean Kane energy of 1 eV. But absorption is strong just above that gap, so the transition across the least direct gap doesn't describe the edge.", "Up to 11 eV, the mean ε₂, smoothed, has 6 peaks, of which the lowest in energy and the most prominent are 2.5 at 4.3 eV, 0.94 at 6.9 eV, 7.6 at 8.6 eV and 2.1 at 9.8 eV."]}, "run_times": {"this_property": ["HSE06 single point with band energies (18 atoms, 48 k-points, bands at 5 k-points): 43 s on 16 vCPUs (AMD EPYC).", "r²SCAN single point with independent-particle optics, 2 runs (18 atoms, 75 k-points): 15 s (1 k-point for the optics, 36 empty bands) and 5.3 min (65 empty bands) on 4 vCPUs (AMD EPYC).", "Together these used 34 vCPU-minutes."]}}